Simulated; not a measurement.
{"material": "Ta₃Sn on CdZnTe₂(001)", "family": "metallic compounds on III–V and II–VI semiconductors", "design": {"semiconductor": "CdZnTe2", "face": "(001)", "contact": "Ta3Sn"}, "name": "Ta₃Sn on CdZnTe₂(001)", "semiconductor": "CdZnTe2", "semiconductor_face": "(001)", "contact": "Ta3Sn", "contact_structure": "relaxed from COD 4123983", "contact_space_group": "Pm-3n", "spin": "none, so any magnetic order is left out", "terminating_element": null, "segregated_element": null, "method": "Periodic cells of alternating semiconductor and contact, each with two interfaces and its own orientation of the contact, which takes the strain. The learned potential PET-MAD chose each cell's endings and arrangement. Our DFT code then relaxed all but the semiconductor's middle in r²SCAN (PAW, 480 eV). A barrier joins r²SCAN's Fermi level to the bulk's HSE06 band edges through the electrostatic potential in that middle, with spin–orbit coupling in the valence edge. It and the interface energy are means of the cell's two interfaces. The interface energy is against the bulk semiconductor and the strained contact, whose strain energy is the learned potential's, at the chemical potentials given, which are in the middle of any range that is left free, and against the pure element for any added atoms. That with no reservoir has each cell at the potentials that favour it least, of those that the two crystals allow with the difference between the two mixed elements held as given. A relaxation has settled once its forces are under 0.12 eV/Å and the next step promises under 0.03 eV, or once they are under 0.35 eV/Å and two steps have gained under 0.03 eV.", "check_against_measurements": {"summary": "This method failed its comparison with measurements on such contacts. Against 47 published barriers of cleanly laid contacts on III–V crystals, nearly all pure metals and two on an antimony-covered face, it was 0.30 eV off (root mean square), and 0.19 eV too low on average. The difference between two contacts on one crystal was 0.22 eV off, which is worse than the 0.17 eV of predicting none, though the difference between two semiconductors under one metal did beat that. These compounds, the ordered alloys and interface energies are unchecked. So these values are this method's, and aren't known to be a real contact's.", "properties": {}}, "notes": ["with one cell, the barrier is that of the arrangement found, and another search could give a different one", "every interface is clean and at 0 K; the search lets the outer 3 to 4 Å of each crystal mix, which for a reactive metal can take up most or all of the contact, as that may be only 11 Å thick", "the search is short and can miss the lowest arrangement, and the barriers have no image lowering or band bending", "the k-mesh is shifted to leave out the zone's centre, so states at a band's very edge aren't sampled; a negative barrier means that the Fermi level lies in the band, and its size is rough", "VASP supplied the band edges' small steps from the k-mesh to the true extrema, and the spin–orbit shift", "the two mixed elements' chemical potentials differ as the energies of formation of CdTe and ZnTe do, or as nearly as the contact allows", "CdZnTe₂ is an ordered crystal, which stands for the alloy with equal parts", "a parent compound's calculated gap is 0.2 to 0.4 eV too narrow, so this crystal's is probably narrower than the real alloy's", "the comparison with measurements above has no II–VI crystal; in a separate one, electron barriers on ZnS, ZnTe and CdTe were nearly 0.4 eV too low"], "caution": "Some of these results are doubtful; see the notes after them.", "electron_barrier_eV": 0.81, "hole_barrier_eV": 0.67, "hse06_band_gap_eV": 1.48, "interface_energy_J_per_m2": 1.08, "interface_energy_with_no_reservoir_J_per_m2": 1.4, "values_are": "means over the cells", "cells_without_a_result": 0, "barrier_standard_error_eV": 0.14, "barrier_standard_error_is": "from the 0.14 eV by which such a contact's cells usually scatter", "chemical_potentials_against_the_elements_eV": {"Cd": -0.56, "Zn": -0.56, "Te": -0.56, "Ta": -0.08, "Sn": -0.23}, "cells": [{"contact_face": "(110)", "contact_strains_percent": [3.4, -2.5], "area_angstrom2": 119.8, "formula": "Cd25Sn24Ta66Te57Zn24", "electron_barrier_eV": 0.81, "hole_barrier_eV": 0.67, "interface_energy_J_per_m2": 1.08, "rough_electron_barriers_at_the_semiconductors_upper_and_lower_faces_from_the_field_in_its_middle_eV": [0.86, 0.75], "k_mesh": [4, 2, 1], "largest_force_eV_per_angstrom": 0.076, "relaxation_settled": true, "thickest_mixed_layer_angstrom": 0.0, "contact_atoms": 90, "contact_atoms_over_3.6_angstrom_from_the_semiconductors": 64, "structure_from_the_learned_potential": {"lattice_angstrom": [[8.936, 0.0, 0.0], [0.0, 13.403, 0.0], [-0.671, -2.855, 42.746]], "species": ["Ta", "Ta", "Ta", "Ta", "Ta", "Ta", "Ta", "Ta", "Ta", "Ta", "Ta", "Ta", "Sn", "Sn", "Sn", "Sn", "Sn", "Sn", "Ta", "Ta", "Ta", "Ta", "Ta", "Ta", "Te", "Te", "Te", "Te", "Te", "Te", "Te", "Te", "Cd", "Cd", "Cd", "Cd", "Cd", "Cd", "Te", "Te", "Te", "Te", "Te", "Te", "Zn", "Zn", "Zn", "Zn", "Zn", "Zn", "Te", "Te", "Te", "Te", "Te", "Te", "Cd", "Cd", "Cd", "Cd", "Cd", "Cd", "Te", "Te", "Te", "Te", "Te", "Te", "Zn", "Zn", "Zn", "Zn", "Zn", "Zn", "Te", "Te", "Te", "Te", "Te", "Te", "Cd", "Cd", "Cd", "Cd", "Cd", "Cd", "Te", "Te", "Te", "Te", "Te", "Te", "Zn", "Zn", "Zn", "Zn", "Zn", "Zn", "Te", "Te", "Te", "Te", "Te", "Te", "Cd", "Cd", "Cd", "Cd", "Cd", "Cd", "Te", "Te", "Te", "Te", "Te", "Te", "Zn", "Zn", "Zn", "Zn", "Te", "Cd", "Te", "Zn", "Te", "Te", "Te", "Te", "Te", "Zn", "Ta", "Ta", "Ta", "Ta", "Ta", "Ta", "Sn", "Sn", "Sn", "Sn", "Sn", "Sn", "Ta", "Ta", "Ta", "Ta", "Ta", "Ta", "Ta", "Ta", "Ta", "Ta", "Ta", "Ta", "Ta", "Ta", "Ta", "Ta", "Ta", "Ta", "Sn", "Sn", "Sn", "Sn", "Sn", "Sn", "Ta", "Ta", "Ta", "Ta", "Ta", "Ta", "Ta", "Ta", "Ta", "Ta", "Ta", "Ta", "Ta", "Ta", "Ta", "Ta", "Ta", "Ta", "Sn", "Sn", "Sn", "Sn", "Sn", "Sn", "Ta", "Ta", "Ta", "Ta", "Ta", "Ta"], "cartesian_positions_angstrom": [[7.798, 2.205, -17.556], [4.835, 6.692, -17.516], [1.841, 11.15, -17.457], [3.35, 8.947, -17.449], [6.315, 4.44, -17.44], [0.349, 13.358, -17.433], [0.349, 4.885, -16.679], [6.327, 12.951, -16.662], [6.305, 9.342, -16.641], [3.35, 4.029, -16.609], [0.329, 8.467, -16.487], [3.363, 0.437, -16.487], [1.214, 2.219, -15.744], [2.5, 6.73, -15.737], [7.138, 6.622, -15.64], [5.47, 2.258, -15.645], [4.241, 11.139, -15.612], [8.393, 11.166, -15.6], [7.778, 3.652, -14.927], [7.903, 0.746, -14.862], [4.771, 8.148, -14.791], [4.811, 5.255, -14.727], [1.742, 12.567, -14.714], [1.978, 9.716, -14.692], [0.245, 8.022, -13.445], [3.574, 0.632, -13.338], [2.487, 4.47, -13.091], [6.566, 8.978, -12.738], [6.32, 13.315, -12.704], [6.591, 4.517, -12.565], [0.479, 0.488, -12.533], [3.431, 8.825, -12.4], [1.439, 11.073, -12.072], [2.314, 6.488, -11.091], [2.303, 2.489, -11.051], [6.629, 2.182, -10.866], [6.654, 6.815, -10.815], [6.535, 11.155, -10.689], [0.106, 11.128, -9.472], [0.085, 6.705, -9.331], [4.149, 11.181, -9.364], [0.013, 2.305, -9.274], [4.393, 2.184, -9.2], [4.425, 6.675, -9.166], [0.022, -0.008, -7.877], [8.93, 4.505, -7.808], [8.955, 8.948, -7.855], [4.463, 13.281, -7.82], [4.475, 4.434, -7.789], [4.46, 9.023, -7.844], [6.702, 0.0, -6.376], [6.702, 4.468, -6.376], [6.702, 8.936, -6.376], [2.234, 13.403, -6.376], [2.234, 4.468, -6.376], [2.234, 8.936, -6.376], [6.702, 11.169, -4.653], [6.702, 2.234, -4.653], [6.702, 6.702, -4.653], [2.234, 11.169, -4.653], [2.234, 2.234, -4.653], [2.234, 6.702, -4.653], [0.0, 11.169, -2.929], [8.936, 2.234, -2.929], [0.0, 6.702, -2.929], [4.468, 11.169, -2.929], [4.468, 2.234, -2.929], [4.468, 6.702, -2.929], [0.0, 0.0, -1.464], [8.936, 4.468, -1.464], [8.936, 8.936, -1.464], [4.468, 13.403, -1.464], [4.468, 4.468, -1.464], [4.468, 8.936, -1.464], [6.702, 0.0, 0.0], [6.702, 4.468, 0.0], [6.702, 8.936, 0.0], [2.234, 13.403, 0.0], [2.234, 4.468, 0.0], [2.234, 8.936, 0.0], [6.702, 11.169, 1.724], [6.702, 2.234, 1.724], [6.702, 6.702, 1.724], [2.234, 11.169, 1.724], [2.234, 2.234, 1.724], [2.234, 6.702, 1.724], [0.0, 11.169, 3.447], [8.936, 2.234, 3.447], [0.0, 6.702, 3.447], [4.468, 11.169, 3.447], [4.468, 2.234, 3.447], [4.468, 6.702, 3.447], [0.0, 0.0, 4.912], [8.936, 4.468, 4.912], [8.936, 8.936, 4.912], [4.468, 13.403, 4.912], [4.468, 4.468, 4.912], [4.468, 8.936, 4.912], [6.702, 0.0, 6.376], [6.702, 4.468, 6.376], [6.702, 8.936, 6.376], [2.234, 13.403, 6.376], [2.234, 4.468, 6.376], [2.234, 8.936, 6.376], [6.752, 11.144, 8.192], [6.719, 2.23, 8.093], [6.654, 6.694, 8.032], [2.397, 11.152, 8.113], [2.296, 2.23, 8.106], [2.002, 6.695, 8.063], [8.766, 6.779, 9.762], [4.354, 6.874, 9.658], [4.518, 11.43, 9.923], [0.039, 2.341, 9.827], [4.529, 2.441, 9.908], [0.165, 11.145, 9.925], [4.337, 9.122, 10.947], [8.935, 0.089, 11.074], [8.878, 4.614, 11.179], [4.544, 4.781, 11.19], [2.258, 4.768, 12.597], [5.035, 1.694, 12.586], [6.922, 12.608, 12.573], [8.915, 10.598, 12.693], [0.875, 8.097, 12.77], [6.699, 4.736, 12.851], [4.652, 8.549, 13.513], [1.36, 0.222, 13.566], [3.828, 12.13, 13.744], [7.035, 7.171, 14.063], [2.559, 7.416, 14.948], [5.773, 0.194, 14.969], [8.451, 12.079, 14.97], [5.54, 3.235, 15.078], [8.748, 9.085, 15.077], [2.837, 4.432, 15.197], [7.978, 1.678, 15.876], [0.318, 5.96, 15.915], [2.014, 10.556, 15.88], [3.34, 1.653, 15.93], [5.015, 6.029, 15.949], [6.301, 10.526, 15.903], [4.165, 12.339, 16.753], [4.126, 8.713, 16.76], [1.152, 13.27, 16.802], [7.156, 7.83, 16.855], [7.117, 4.267, 16.957], [1.174, 3.334, 16.944], [1.169, 8.275, 17.61], [7.146, 12.787, 17.659], [4.169, 3.832, 17.778], [8.624, 10.538, 17.754], [2.664, 6.05, 17.783], [5.658, 1.606, 17.788], [5.676, 6.604, 18.72], [8.646, 2.116, 18.708], [2.689, 11.062, 18.642], [8.59, 5.534, 18.727], [2.63, 1.058, 18.686], [5.602, 9.989, 18.656], [1.927, 3.841, 19.677], [4.894, 12.758, 19.591], [7.899, 8.322, 19.63], [6.378, 3.824, 19.696], [0.43, 12.75, 19.617], [3.385, 8.301, 19.603], [4.129, 5.552, 20.576], [7.105, 1.047, 20.555], [1.166, 10.015, 20.564], [4.169, 2.108, 20.576], [7.144, 11.058, 20.544], [1.192, 6.599, 20.588], [1.175, 1.584, 21.448], [4.147, 10.528, 21.422], [7.148, 6.078, 21.457], [2.666, 12.756, 21.549], [5.635, 8.295, 21.541], [8.624, 3.832, 21.58], [2.679, 4.366, 22.445], [5.645, 13.272, 22.403], [8.646, 8.816, 22.428], [5.618, 3.301, 22.442], [8.611, 12.224, 22.416], [2.649, 7.775, 22.435], [7.846, 1.571, 23.327], [1.922, 10.523, 23.393], [4.899, 6.059, 23.347], [3.425, 1.607, 23.356], [6.396, 10.533, 23.327], [0.428, 6.079, 23.408], [1.126, 3.285, 24.281], [4.13, 12.234, 24.327], [7.109, 7.776, 24.332], [1.221, 13.307, 24.271], [4.18, 8.822, 24.326], [7.156, 4.352, 24.342]]}, "structure_relaxed_in_r2scan": {"lattice_angstrom": [[8.936, 0.0, 0.0], [0.0, 13.403, 0.0], [-0.64, -2.871, 42.792]], "species": ["Ta", "Ta", "Ta", "Ta", "Ta", "Ta", "Ta", "Ta", "Ta", "Ta", "Ta", "Ta", "Sn", "Sn", "Sn", "Sn", "Sn", "Sn", "Ta", "Ta", "Ta", "Ta", "Ta", "Ta", "Te", "Te", "Te", "Te", "Te", "Te", "Te", "Te", "Cd", "Cd", "Cd", "Cd", "Cd", "Cd", "Te", "Te", "Te", "Te", "Te", "Te", "Zn", "Zn", "Zn", "Zn", "Zn", "Zn", "Te", "Te", "Te", "Te", "Te", "Te", "Cd", "Cd", "Cd", "Cd", "Cd", "Cd", "Te", "Te", "Te", "Te", "Te", "Te", "Zn", "Zn", "Zn", "Zn", "Zn", "Zn", "Te", "Te", "Te", "Te", "Te", "Te", "Cd", "Cd", "Cd", "Cd", "Cd", "Cd", "Te", "Te", "Te", "Te", "Te", "Te", "Zn", "Zn", "Zn", "Zn", "Zn", "Zn", "Te", "Te", "Te", "Te", "Te", "Te", "Cd", "Cd", "Cd", "Cd", "Cd", "Cd", "Te", "Te", "Te", "Te", "Te", "Te", "Zn", "Zn", "Zn", "Zn", "Te", "Cd", "Te", "Zn", "Te", "Te", "Te", "Te", "Te", "Zn", "Ta", "Ta", "Ta", "Ta", "Ta", "Ta", "Sn", "Sn", "Sn", "Sn", "Sn", "Sn", "Ta", "Ta", "Ta", "Ta", "Ta", "Ta", "Ta", "Ta", "Ta", "Ta", "Ta", "Ta", "Ta", "Ta", "Ta", "Ta", "Ta", "Ta", "Sn", "Sn", "Sn", "Sn", "Sn", "Sn", "Ta", "Ta", "Ta", "Ta", "Ta", "Ta", "Ta", "Ta", "Ta", "Ta", "Ta", "Ta", "Ta", "Ta", "Ta", "Ta", "Ta", "Ta", "Sn", "Sn", "Sn", "Sn", "Sn", "Sn", "Ta", "Ta", "Ta", "Ta", "Ta", "Ta"], "cartesian_positions_angstrom": [[7.779, 2.229, -17.601], [4.806, 6.689, -17.579], [1.826, 11.163, -17.504], [3.336, 8.957, -17.45], [6.287, 4.455, -17.524], [0.316, 13.36, -17.47], [0.309, 4.884, -16.701], [6.313, 12.979, -16.654], [6.264, 9.326, -16.626], [3.356, 4.036, -16.65], [0.336, 8.464, -16.543], [3.327, 0.428, -16.515], [1.193, 2.241, -15.776], [2.504, 6.709, -15.741], [7.103, 6.614, -15.695], [5.458, 2.28, -15.692], [4.2, 11.154, -15.643], [8.398, 11.146, -15.64], [7.802, 3.605, -14.871], [7.844, 0.838, -14.866], [4.798, 8.082, -14.763], [4.773, 5.274, -14.721], [1.739, 12.506, -14.74], [1.956, 9.702, -14.722], [0.209, 7.898, -13.596], [3.556, 0.603, -13.313], [2.39, 4.554, -13.075], [6.586, 8.931, -12.709], [6.351, 13.345, -12.631], [6.509, 4.476, -12.541], [0.464, 0.396, -12.561], [3.431, 8.932, -12.401], [1.296, 10.992, -12.112], [2.394, 6.556, -11.091], [2.326, 2.509, -11.136], [6.593, 2.204, -10.838], [6.698, 6.754, -10.844], [6.529, 11.121, -10.687], [0.094, 11.112, -9.45], [0.123, 6.705, -9.345], [4.133, 11.191, -9.366], [0.036, 2.293, -9.322], [4.355, 2.186, -9.193], [4.479, 6.695, -9.167], [0.02, 0.008, -7.888], [8.933, 4.488, -7.83], [8.951, 8.935, -7.855], [4.465, 13.27, -7.817], [4.471, 4.442, -7.791], [4.462, 9.054, -7.844], [6.702, 0.0, -6.376], [6.702, 4.468, -6.376], [6.702, 8.936, -6.376], [2.234, 13.403, -6.376], [2.234, 4.468, -6.376], [2.234, 8.936, -6.376], [6.702, 11.169, -4.653], [6.702, 2.234, -4.653], [6.702, 6.702, -4.653], [2.234, 11.169, -4.653], [2.234, 2.234, -4.653], [2.234, 6.702, -4.653], [0.0, 11.169, -2.929], [8.936, 2.234, -2.929], [0.0, 6.702, -2.929], [4.468, 11.169, -2.929], [4.468, 2.234, -2.929], [4.468, 6.702, -2.929], [0.0, 0.0, -1.464], [8.936, 4.468, -1.464], [8.936, 8.936, -1.464], [4.468, 13.403, -1.464], [4.468, 4.468, -1.464], [4.468, 8.936, -1.464], [6.702, 0.0, 0.0], [6.702, 4.468, 0.0], [6.702, 8.936, 0.0], [2.234, 13.403, 0.0], [2.234, 4.468, 0.0], [2.234, 8.936, 0.0], [6.702, 11.169, 1.724], [6.702, 2.234, 1.724], [6.702, 6.702, 1.724], [2.234, 11.169, 1.724], [2.234, 2.234, 1.724], [2.234, 6.702, 1.724], [0.0, 11.169, 3.447], [8.936, 2.234, 3.447], [0.0, 6.702, 3.447], [4.468, 11.169, 3.447], [4.468, 2.234, 3.447], [4.468, 6.702, 3.447], [0.0, 0.0, 4.912], [8.936, 4.468, 4.912], [8.936, 8.936, 4.912], [4.468, 13.403, 4.912], [4.468, 4.468, 4.912], [4.468, 8.936, 4.912], [6.702, 0.0, 6.376], [6.702, 4.468, 6.376], [6.702, 8.936, 6.376], [2.234, 13.403, 6.376], [2.234, 4.468, 6.376], [2.234, 8.936, 6.376], [6.744, 11.147, 8.212], [6.713, 2.233, 8.106], [6.648, 6.692, 8.015], [2.376, 11.145, 8.112], [2.275, 2.232, 8.104], [1.976, 6.691, 8.066], [8.746, 6.802, 9.773], [4.349, 6.882, 9.616], [4.495, 11.448, 9.89], [0.036, 2.351, 9.837], [4.512, 2.441, 9.905], [0.171, 11.184, 9.935], [4.33, 9.129, 10.912], [8.943, 0.121, 11.137], [8.87, 4.63, 11.175], [4.568, 4.796, 11.151], [2.285, 4.817, 12.576], [5.054, 1.633, 12.566], [6.932, 12.595, 12.573], [8.94, 10.635, 12.688], [0.977, 8.155, 12.722], [6.697, 4.737, 12.81], [4.675, 8.558, 13.437], [1.416, 0.194, 13.599], [3.814, 11.967, 13.865], [6.97, 7.131, 14.076], [2.586, 7.388, 14.938], [5.762, 0.176, 14.968], [8.446, 12.085, 14.988], [5.533, 3.255, 15.038], [8.805, 9.04, 15.065], [2.842, 4.443, 15.174], [7.938, 1.732, 15.815], [0.36, 5.982, 15.925], [1.944, 10.639, 15.956], [3.38, 1.638, 15.937], [4.978, 6.068, 16.014], [6.351, 10.438, 15.874], [4.217, 12.285, 16.773], [4.06, 8.754, 16.792], [1.101, 13.331, 16.795], [7.189, 7.797, 16.887], [7.095, 4.292, 16.932], [1.211, 3.349, 16.945], [1.175, 8.299, 17.658], [7.15, 12.78, 17.627], [4.168, 3.835, 17.798], [8.601, 10.528, 17.843], [2.652, 6.056, 17.852], [5.678, 1.611, 17.828], [5.677, 6.616, 18.745], [8.631, 2.114, 18.663], [2.708, 11.069, 18.658], [8.6, 5.54, 18.714], [2.636, 1.074, 18.658], [5.61, 9.972, 18.628], [1.927, 3.822, 19.694], [4.912, 12.759, 19.602], [7.899, 8.309, 19.666], [6.39, 3.842, 19.701], [0.438, 12.759, 19.61], [3.393, 8.307, 19.643], [4.12, 5.561, 20.606], [7.127, 1.058, 20.569], [1.157, 10.028, 20.598], [4.185, 2.099, 20.582], [7.148, 11.051, 20.562], [1.191, 6.584, 20.625], [1.18, 1.572, 21.442], [4.155, 10.541, 21.438], [7.155, 6.082, 21.479], [2.668, 12.746, 21.565], [5.639, 8.299, 21.582], [8.634, 3.834, 21.597], [2.685, 4.347, 22.457], [5.648, 13.282, 22.408], [8.644, 8.803, 22.456], [5.634, 3.296, 22.444], [8.627, 12.224, 22.41], [2.666, 7.777, 22.456], [7.865, 1.568, 23.339], [1.928, 10.515, 23.417], [4.909, 6.043, 23.377], [3.427, 1.601, 23.352], [6.401, 10.546, 23.353], [0.444, 6.068, 23.433], [1.145, 3.279, 24.324], [4.119, 12.235, 24.351], [7.101, 7.777, 24.362], [1.232, 13.306, 24.296], [4.197, 8.816, 24.356], [7.166, 4.347, 24.375]]}}], "notes_on_the_results": {"notes": ["in cell 1 the two interfaces together are rich in the semiconductor's anions, as the search could choose among a face's endings and add atoms; a real contact with fewer to draw on could have another barrier", "the search could add or remove atoms at the chemical potentials given, as if from a reservoir, and the interface energy includes what that gained; had the two crystals been their only source, with pure elements left over or the alloy's proportions shifted, the same cells would give 1.40 J/m², or less if those elements reacted in turn", "along (001) this ordered alloy is a stack of pure planes, and the search tried only three of each face's four endings, so which parent compound's layer meets the contact, and a surplus of up to a plane, may come from that limit or from only a slight preference"]}, "run_times": ["structure search with the learned potential PET-MAD, 2 runs (166 to 196 atoms): 711 to 740 s each on 16 vCPUs (Intel Xeon).", "r²SCAN relaxation in our DFT code (196 atoms): 553 s on 60 vCPUs (Intel Xeon).", "r²SCAN single point in our DFT code (196 atoms): 1,537 s on 60 vCPUs (AMD EPYC)."]}